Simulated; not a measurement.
{"series": "Binding of L, with a charge of −1, to give Pt(II) with 1 × L, at a net charge of +1", "what_changes": "the ligand L", "about": "These values are gathered from the members' own records, and the series may have further members that aren't given here. A pair of members is compared in the methods that have both. The methods disagree on it if two put it in opposite orders, each by more than any stated margin, and it's otherwise too close to tell if one is within that margin. Signs are counted likewise. A percentage is null where the mean size is within the margin. Agreement between methods doesn't show that they're right.", "quantities": [{"quantity": "log₁₀ K of binding, with 12 outer waters", "methods_and_checks": ["Single points in def2-TZVPD and SMD water, with any CCSD(T) in a local approximation (DLPNO) and near its basis limit, on B3LYP-D4's structures and vibrations of the lowest forms that a learned potential proposed, at 25 °C. Any CCSD(T) has ωB97M-V's outer waters. All methods share their arrangements, which scatter by about 6 kJ/mol a solute, so small differences between members may be chance. Against 553 binding constants that were measured, or follow from measured constants, ωB97M-V's values with 12 outer waters were 2.5 powers of ten off on average (50% of their mean size), with a mean error of +1.8. The other methods' average misses were: PBE0-D3(BJ) 3.3, r²SCAN-D4 2.9, CCSD(T) 2.5 (on 131). Between like-charged cases that differ only in the ion or the ligand, the 2741 changes were off by 67% of their measured mean size, and 92% of the 1754 of a power of ten or more had the right sign. Within one oxidation state, the 2708 changes were off by 67% of their measured mean size, and 92% of the 1736 of a power of ten or more had the right sign. The check of ωB97M-V, whose marks were 2 powers of ten, 50% and 85%, was missed."], "members": [{"member": "1,2,4-triazole, as C₂H₂N₃⁻", "note": "[Pt(H₂O)₄]²⁺ + C₂H₂N₃⁻ ⇌ [Pt(C₂H₃N₃)(OH)(H₂O)₂]⁺ + H₂O.", "ωB97M-V": 17.5, "PBE0-D3(BJ)": 18.8, "r²SCAN-D4": 18.3, "CCSD(T)": 19.1}, {"member": "5-aminotetrazolate, as CH₂N₅⁻", "note": "[Pt(H₂O)₄]²⁺ + CH₂N₅⁻ ⇌ [Pt(CH₃N₅)(OH)(H₂O)₂]⁺ + H₂O.", "ωB97M-V": 11.9, "PBE0-D3(BJ)": 13.1, "r²SCAN-D4": 13.7, "CCSD(T)": 12.4}, {"member": "acetate, as C₂H₃O₂⁻", "note": "[Pt(H₂O)₄]²⁺ + C₂H₃O₂⁻ ⇌ [Pt(C₂H₃O₂)(H₂O)₃]⁺ + H₂O.", "ωB97M-V": 4.2, "PBE0-D3(BJ)": 5.5, "r²SCAN-D4": 5.2, "CCSD(T)": 5.3}, {"member": "acetylacetonate, as C₅H₇O₂⁻", "note": "[Pt(H₂O)₄]²⁺ + C₅H₇O₂⁻ ⇌ [Pt(C₅H₇O₂)(H₂O)₂]⁺ + 2 H₂O.", "ωB97M-V": 13.7, "PBE0-D3(BJ)": 15.8, "r²SCAN-D4": 15.7, "CCSD(T)": 15.7}, {"member": "benzotriazole, as C₆H₄N₃⁻", "note": "[Pt(H₂O)₄]²⁺ + C₆H₄N₃⁻ ⇌ [Pt(C₆H₅N₃)(OH)(H₂O)₂]⁺ + H₂O.", "ωB97M-V": 14.1, "PBE0-D3(BJ)": 15.3, "r²SCAN-D4": 15.5, "CCSD(T)": 15.6}, {"member": "bromide, as Br⁻", "note": "[Pt(H₂O)₄]²⁺ + Br⁻ ⇌ [PtBr(H₂O)₃]⁺ + H₂O.", "ωB97M-V": 4.1, "PBE0-D3(BJ)": 5.2, "r²SCAN-D4": 4.2, "CCSD(T)": 6.6}, {"member": "chloride, as Cl⁻", "note": "[Pt(H₂O)₄]²⁺ + Cl⁻ ⇌ [PtCl(H₂O)₃]⁺ + H₂O.", "ωB97M-V": 5.7, "PBE0-D3(BJ)": 6.4, "r²SCAN-D4": 5.6, "CCSD(T)": 8.1}, {"member": "glycinate, as C₂H₄NO₂⁻", "note": "[Pt(H₂O)₄]²⁺ + C₂H₄NO₂⁻ ⇌ [Pt(C₂H₄NO₂)(H₂O)₂]⁺ + 2 H₂O.", "ωB97M-V": 16.9, "PBE0-D3(BJ)": 17.8, "r²SCAN-D4": 16.7, "CCSD(T)": 20.4}, {"member": "imidazole, as C₃H₃N₂⁻", "note": "[Pt(H₂O)₄]²⁺ + C₃H₃N₂⁻ ⇌ [Pt(C₃H₄N₂)(OH)(H₂O)₂]⁺ + H₂O.", "ωB97M-V": 26.0, "PBE0-D3(BJ)": 26.1, "r²SCAN-D4": 26.6, "CCSD(T)": 27.9}, {"member": "iodide, as I⁻", "note": "[Pt(H₂O)₄]²⁺ + I⁻ ⇌ [PtI(H₂O)₃]⁺ + H₂O.", "ωB97M-V": 7.1, "PBE0-D3(BJ)": 7.9, "r²SCAN-D4": 7.7, "CCSD(T)": 9.5}, {"member": "nitrate, as NO₃⁻", "note": "[Pt(H₂O)₄]²⁺ + NO₃⁻ ⇌ [Pt(NO₃)(H₂O)₃]⁺ + H₂O.", "ωB97M-V": 0.0, "PBE0-D3(BJ)": 0.7, "r²SCAN-D4": 1.6, "CCSD(T)": 1.8}, {"member": "pyrazole, as C₃H₃N₂⁻", "note": "[Pt(H₂O)₄]²⁺ + C₃H₃N₂⁻ ⇌ [Pt(C₃H₄N₂)(OH)(H₂O)₂]⁺ + H₂O.", "ωB97M-V": 20.5, "PBE0-D3(BJ)": 21.1, "r²SCAN-D4": 20.9, "CCSD(T)": 22.0}], "agreement": {"margin": 0.5, "all methods": {"on_each_member's_sign": {"agree": 11, "disagree": 0, "too_close_to_tell": 1}, "on_each_pair's_order": {"agree": 62, "disagree": 2, "too_close_to_tell": 2}}, "PBE0-D3(BJ) against ωB97M-V": {"on_each_member's_sign": {"agree": 11, "disagree": 0, "too_close_to_tell": 1}, "on_each_pair's_order": {"agree": 64, "disagree": 0, "too_close_to_tell": 2}, "mean_difference": 1.0, "mean_absolute_difference_as_percent_of_the_mean_size": 8.5, "mean_absolute_difference_in_changes_between_members_as_percent_of_their_mean_size": 6.0}, "r²SCAN-D4 against ωB97M-V": {"on_each_member's_sign": {"agree": 11, "disagree": 0, "too_close_to_tell": 1}, "on_each_pair's_order": {"agree": 63, "disagree": 0, "too_close_to_tell": 3}, "mean_difference": 0.833, "mean_absolute_difference_as_percent_of_the_mean_size": 7.5, "mean_absolute_difference_in_changes_between_members_as_percent_of_their_mean_size": 9.6}, "CCSD(T) against ωB97M-V": {"on_each_member's_sign": {"agree": 11, "disagree": 0, "too_close_to_tell": 1}, "on_each_pair's_order": {"agree": 63, "disagree": 1, "too_close_to_tell": 2}, "mean_difference": 1.89, "mean_absolute_difference_as_percent_of_the_mean_size": 16.0, "mean_absolute_difference_in_changes_between_members_as_percent_of_their_mean_size": 9.5}}}, {"quantity": "log₁₀ K of binding, with no outer waters", "methods_and_checks": ["Single points in def2-TZVPD and SMD water, with any CCSD(T) in a local approximation (DLPNO) and near its basis limit, on B3LYP-D4's structures and vibrations of the lowest forms that a learned potential proposed, at 25 °C. Each species' form was chosen by ωB97M-V, allowing for outer waters, and so needn't be its lowest without them, or in another method. Against 553 binding constants that were measured, or follow from measured constants, ωB97M-V's values with no outer waters were 9.3 powers of ten off on average (185% of their mean size), with a mean error of +9.3. The other methods' average misses were: PBE0-D3(BJ) 10.0, r²SCAN-D4 10.1, LC-ωPBE-D3(BJ) 10.4, CCSD(T) 9.1 (on 188). Between like-charged cases that differ only in the ion or the ligand, the 2741 changes were off by 121% of their measured mean size, and 93% of the 1754 of a power of ten or more had the right sign. Within one oxidation state, the 2708 changes were off by 120% of their measured mean size, and 93% of the 1736 of a power of ten or more had the right sign. The check of ωB97M-V, whose marks were 2 powers of ten, 50% and 85%, was missed."], "members": [{"member": "1,2,4-triazole, as C₂H₂N₃⁻", "note": "[Pt(H₂O)₄]²⁺ + C₂H₂N₃⁻ ⇌ [Pt(C₂H₃N₃)(OH)(H₂O)₂]⁺ + H₂O.", "ωB97M-V": 27.2, "PBE0-D3(BJ)": 29.8, "r²SCAN-D4": 30.4, "LC-ωPBE-D3(BJ)": 29.6, "CCSD(T)": 28.8}, {"member": "5-aminotetrazolate, as CH₂N₅⁻", "note": "[Pt(H₂O)₄]²⁺ + CH₂N₅⁻ ⇌ [Pt(CH₃N₅)(OH)(H₂O)₂]⁺ + H₂O.", "ωB97M-V": 21.4, "PBE0-D3(BJ)": 25.0, "r²SCAN-D4": 25.6, "LC-ωPBE-D3(BJ)": 23.8, "CCSD(T)": 21.8}, {"member": "acetate, as C₂H₃O₂⁻", "note": "[Pt(H₂O)₄]²⁺ + C₂H₃O₂⁻ ⇌ [Pt(C₂H₃O₂)(H₂O)₃]⁺ + H₂O.", "ωB97M-V": 15.4, "PBE0-D3(BJ)": 16.8, "r²SCAN-D4": 18.0, "LC-ωPBE-D3(BJ)": 15.5, "CCSD(T)": 16.5}, {"member": "acetylacetonate, as C₅H₇O₂⁻", "note": "[Pt(H₂O)₄]²⁺ + C₅H₇O₂⁻ ⇌ [Pt(C₅H₇O₂)(H₂O)₂]⁺ + 2 H₂O.", "ωB97M-V": 28.1, "PBE0-D3(BJ)": 29.9, "r²SCAN-D4": 31.3, "LC-ωPBE-D3(BJ)": 29.0, "CCSD(T)": 30.1}, {"member": "benzotriazole, as C₆H₄N₃⁻", "note": "[Pt(H₂O)₄]²⁺ + C₆H₄N₃⁻ ⇌ [Pt(C₆H₅N₃)(OH)(H₂O)₂]⁺ + H₂O.", "ωB97M-V": 24.4, "PBE0-D3(BJ)": 27.3, "r²SCAN-D4": 28.1, "LC-ωPBE-D3(BJ)": 27.0, "CCSD(T)": 25.9}, {"member": "bromide, as Br⁻", "note": "[Pt(H₂O)₄]²⁺ + Br⁻ ⇌ [PtBr(H₂O)₃]⁺ + H₂O.", "ωB97M-V": 15.7, "PBE0-D3(BJ)": 17.2, "r²SCAN-D4": 17.1, "LC-ωPBE-D3(BJ)": 16.1, "CCSD(T)": 18.1}, {"member": "chloride, as Cl⁻", "note": "[Pt(H₂O)₄]²⁺ + Cl⁻ ⇌ [PtCl(H₂O)₃]⁺ + H₂O.", "ωB97M-V": 17.0, "PBE0-D3(BJ)": 18.4, "r²SCAN-D4": 18.5, "LC-ωPBE-D3(BJ)": 17.5, "CCSD(T)": 19.4}, {"member": "glycinate, as C₂H₄NO₂⁻", "note": "[Pt(H₂O)₄]²⁺ + C₂H₄NO₂⁻ ⇌ [Pt(C₂H₄NO₂)(H₂O)₂]⁺ + 2 H₂O.", "ωB97M-V": 30.6, "PBE0-D3(BJ)": 32.6, "r²SCAN-D4": 32.7, "LC-ωPBE-D3(BJ)": 32.1, "CCSD(T)": 34.0}, {"member": "imidazole, as C₃H₃N₂⁻", "note": "[Pt(H₂O)₄]²⁺ + C₃H₃N₂⁻ ⇌ [Pt(C₃H₄N₂)(OH)(H₂O)₂]⁺ + H₂O.", "ωB97M-V": 34.0, "PBE0-D3(BJ)": 36.5, "r²SCAN-D4": 37.1, "LC-ωPBE-D3(BJ)": 36.4, "CCSD(T)": 35.9}, {"member": "iodide, as I⁻", "note": "[Pt(H₂O)₄]²⁺ + I⁻ ⇌ [PtI(H₂O)₃]⁺ + H₂O.", "ωB97M-V": 14.8, "PBE0-D3(BJ)": 16.4, "r²SCAN-D4": 16.2, "LC-ωPBE-D3(BJ)": 15.0, "CCSD(T)": 17.3}, {"member": "nitrate, as NO₃⁻", "note": "[Pt(H₂O)₄]²⁺ + NO₃⁻ ⇌ [Pt(NO₃)(H₂O)₃]⁺ + H₂O.", "ωB97M-V": 4.4, "PBE0-D3(BJ)": 5.2, "r²SCAN-D4": 7.1, "LC-ωPBE-D3(BJ)": 4.0, "CCSD(T)": 6.1}, {"member": "pyrazole, as C₃H₃N₂⁻", "note": "[Pt(H₂O)₄]²⁺ + C₃H₃N₂⁻ ⇌ [Pt(C₃H₄N₂)(OH)(H₂O)₂]⁺ + H₂O.", "ωB97M-V": 33.5, "PBE0-D3(BJ)": 36.3, "r²SCAN-D4": 36.8, "LC-ωPBE-D3(BJ)": 35.9, "CCSD(T)": 35.0}], "agreement": {"margin": 0.5, "all methods": {"on_each_member's_sign": {"agree": 12, "disagree": 0}, "on_each_pair's_order": {"agree": 61, "disagree": 3, "too_close_to_tell": 2}}, "PBE0-D3(BJ) against ωB97M-V": {"on_each_member's_sign": {"agree": 12, "disagree": 0}, "on_each_pair's_order": {"agree": 62, "disagree": 0, "too_close_to_tell": 4}, "mean_difference": 2.07, "mean_absolute_difference_as_percent_of_the_mean_size": 9.3, "mean_absolute_difference_in_changes_between_members_as_percent_of_their_mean_size": 9.0}, "r²SCAN-D4 against ωB97M-V": {"on_each_member's_sign": {"agree": 12, "disagree": 0}, "on_each_pair's_order": {"agree": 63, "disagree": 0, "too_close_to_tell": 3}, "mean_difference": 2.7, "mean_absolute_difference_as_percent_of_the_mean_size": 12.2, "mean_absolute_difference_in_changes_between_members_as_percent_of_their_mean_size": 10.3}, "LC-ωPBE-D3(BJ) against ωB97M-V": {"on_each_member's_sign": {"agree": 12, "disagree": 0}, "on_each_pair's_order": {"agree": 62, "disagree": 1, "too_close_to_tell": 3}, "mean_difference": 1.28, "mean_absolute_difference_as_percent_of_the_mean_size": 6.1, "mean_absolute_difference_in_changes_between_members_as_percent_of_their_mean_size": 12.3}, "CCSD(T) against ωB97M-V": {"on_each_member's_sign": {"agree": 12, "disagree": 0}, "on_each_pair's_order": {"agree": 63, "disagree": 1, "too_close_to_tell": 2}, "mean_difference": 1.87, "mean_absolute_difference_as_percent_of_the_mean_size": 8.4, "mean_absolute_difference_in_changes_between_members_as_percent_of_their_mean_size": 8.3}}}, {"quantity": "the product's shortest bond from the centre to that ligand, in Å", "methods_and_checks": ["B3LYP-D4 in C-PCM water, with no outer waters. Each species' form was chosen by ωB97M-V, allowing for outer waters, and so needn't be its lowest without them, or in another method."], "members": [{"member": "1,2,4-triazole, as C₂H₂N₃⁻", "note": "In [Pt(C₂H₃N₃)(OH)(H₂O)₂]⁺.", "B3LYP-D4": 1.99}, {"member": "5-aminotetrazolate, as CH₂N₅⁻", "note": "In [Pt(CH₃N₅)(OH)(H₂O)₂]⁺.", "B3LYP-D4": 1.994}, {"member": "acetate, as C₂H₃O₂⁻", "note": "In [Pt(C₂H₃O₂)(H₂O)₃]⁺.", "B3LYP-D4": 2.003}, {"member": "acetylacetonate, as C₅H₇O₂⁻", "note": "In [Pt(C₅H₇O₂)(H₂O)₂]⁺.", "B3LYP-D4": 1.973}, {"member": "benzotriazole, as C₆H₄N₃⁻", "note": "In [Pt(C₆H₅N₃)(OH)(H₂O)₂]⁺.", "B3LYP-D4": 1.982}, {"member": "bromide, as Br⁻", "note": "In [PtBr(H₂O)₃]⁺.", "B3LYP-D4": 2.427}, {"member": "chloride, as Cl⁻", "note": "In [PtCl(H₂O)₃]⁺.", "B3LYP-D4": 2.29}, {"member": "glycinate, as C₂H₄NO₂⁻", "note": "In [Pt(C₂H₄NO₂)(H₂O)₂]⁺.", "B3LYP-D4": 1.994}, {"member": "imidazole, as C₃H₃N₂⁻", "note": "In [Pt(C₃H₄N₂)(OH)(H₂O)₂]⁺.", "B3LYP-D4": 1.988}, {"member": "iodide, as I⁻", "note": "In [PtI(H₂O)₃]⁺.", "B3LYP-D4": 2.607}, {"member": "nitrate, as NO₃⁻", "note": "In [Pt(NO₃)(H₂O)₃]⁺.", "B3LYP-D4": 2.017}, {"member": "pyrazole, as C₃H₃N₂⁻", "note": "In [Pt(C₃H₄N₂)(OH)(H₂O)₂]⁺.", "B3LYP-D4": 1.988}]}]}